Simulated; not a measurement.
{"formula": "SrTmIO6", "space_group": "P-31c", "property": "band gap", "method": {"name": "HSE06, without phonons or spin–orbit coupling, but for the values that name the coupling", "program": "our DFT code", "known_error": "In our tests on crystals other than halides to which it gave 4 to 6 eV, HSE06 missed 14 measured band gaps by 0.4 eV on average, nearly always too narrow, and 28 edges of absorption by as much, either way."}, "notes": ["Real 4f levels can lie within the gap, and absorb light below it.", "The remaining notes are on the crystal's structure and ground state.", "Tm is calculated as trivalent, with its 4f electrons held in the core, so their moment and levels are left out. Its PAW file is pslibrary's, regenerated with an added f projector that was set by agreement with VASP.", "Tm's empty 4f level may really lie below the conduction band, and narrow the gap.", "The ground state's values with spin–orbit coupling are our DFT code's without it, plus the changes that VASP finds in r²SCAN, since our DFT code can't add it with our PAW files that hold 4f electrons in the core."], "caution": "Some of these results are doubtful; see the notes after them.", "values": {"band_gap_eV": 4.55, "gap_type": "indirect", "valence_top_at": "M", "conduction_bottom_at": "Γ", "least_direct_gap_eV": 4.69, "least_direct_gap_at": "Γ", "band_gap_with_spin_orbit_eV": 4.55, "least_direct_gap_with_spin_orbit_eV": 4.67}, "structure": {"cell": {"a": 5.535, "c": 10.231}, "sites": [["Sr", "2b", 0, 0, 0], ["Tm", "2c", "1/3", "2/3", 0.25], ["I", "2d", "2/3", "1/3", 0.25], ["O", "12i", 0.0451, 0.3951, 0.6455]], "relaxed_in": "r²SCAN", "starting_structure": "a calculated one from the Alexandria database"}, "ground_state": {"method": "r²SCAN", "program": "our DFT code", "energy_above_hull_meV_per_atom": 0, "band_gap_eV": 3.36, "band_gap_with_spin_orbit_eV": 3.36, "magnetic_order_without_4f_moments": "none"}, "notes_on_the_results": {"notes": ["Spin–orbit coupling doesn't change the gap in VASP's r²SCAN on this structure, and so is taken not to change HSE06's. That is only an estimate. The least direct gap with it is estimated in the same way. The coupling can't be added in our DFT code, since our PAW files with 4f electrons in the core are only scalar-relativistic."]}, "run_times": {"this_property": ["Our DFT code, HSE06 single point (18 atoms, 32 k-points): 31 s on 16 vCPUs (Intel Xeon)."]}}